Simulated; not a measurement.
{"formula": "K2Pb2O3", "space_group": "I2_13", "property": "refractive index and optical absorption", "method": {"name": "r²SCAN by independent particles, moved to HSE06's gap, without excitons, local fields, phonons or spin–orbit coupling", "program": "dft", "known_error": "In our tests on 54 crystals with direct gaps over 1.2 eV, it missed the refractive index measured below the gap by 3% on average, while Abbe numbers were about a quarter too high, and absorption near the edge was often only half the measured."}, "notes": ["The onsets share the error of HSE06's gap. In our tests on 56 compounds of Tl, Pb or Bi, HSE06 without spin–orbit coupling missed the measured gap by 0.5 eV on average, and was usually too wide.", "The remaining notes are on the crystal's structure and ground state.", "The gap in r²SCAN is typically 20 to 30% too narrow, by our tests.", "With spin–orbit coupling a gap in r²SCAN is usually too narrow, so it needn't be nearer the real one than the gap without."], "caution": "Some of these results are doubtful; see the notes after them.", "structure": {"cell": {"a": 8.45}, "sites": [["K", "8a", 0.0239, 0.0239, 0.0239], ["Pb", "8a", 0.2567, 0.2567, 0.2567], ["O", "12b", 0.2858, 0, 0.25]], "relaxed_in": "r²SCAN", "starting_structure": "a measured one from the Crystallography Open Database"}, "values": {"refractive_index_at_long_wavelengths": 2.17, "electronic_permittivity": 4.7, "refractive_index_at_589_nm": 2.37, "abbe_number": null, "onset_of_direct_absorption_at_1_per_μm_eV": 2.46, "onset_above_band_gap_eV": 0.12, "onset_of_direct_absorption_at_10_per_μm_eV": 3.16, "direct_absorption_at_589_nm_per_μm": 0, "efficiency_of_an_ideal_solar_cell_0.5_μm_thick_by_direct_absorption_percent": 12.1}, "ground_state": {"method": "r²SCAN", "program": "dft", "energy_above_hull_meV_per_atom": 0, "magnetic_order": "none"}, "notes_on_the_results": {"notes": ["Every transition is moved up by 0.36 eV, which makes the least direct gap 2.44 eV, as in HSE06. The band gap in HSE06 is 2.34 eV, and without phonons nothing is absorbed between the two.", "The transition across r²SCAN's least direct gap, at H, is allowed: its Kane energy 2|p|²/m is 4.25 eV, as a mean over polarisations. That is summed over the 3 transitions within about 0.03 eV of the lowest.", "Up to 9 eV, the mean ε₂, smoothed, has peaks of 4.8 at 3.6 eV, 5.9 at 5.2 eV and 4.5 at 6.2 eV.", "The index rises by 0.2461 from 656 to 486 nm, for an Abbe number of 5.6, which doesn't count, since the crystal absorbs at or near those wavelengths.", "Sunlight (AM1.5G) offers 8.4 mA/cm² above the band gap of 2.34 eV, of which a film 500 nm thick on a mirror, with no reflection at its front, absorbs 6.5 by direct transitions. With only the radiative loss of a perfect absorber with that gap, a film's efficiency would be 12.1%.", "Spin–orbit coupling, which is left out, narrows the least direct gap by 0.67 eV, and may move the onsets by as much. The absorption at 589 nm could then be much stronger. A solar cell's efficiency could be far from this one.", "The remaining notes are on the crystal's structure and ground state.", "Learned potentials relaxed some other structures of this formula and put them higher, and DFT didn't calculate them, so one may still be lower."]}, "run_times": {"this_property": ["HSE06 single point with band energies (14 atoms, 32 k-points, bands at 1 k-point): 33 s on 16 vCPUs (AMD EPYC).", "r²SCAN single point with independent-particle optics, 2 runs (14 atoms, 4×4×4 k-mesh): 11 s (1 k-point for the optics, 24 empty bands) and 77 s (58 empty bands) on 4 vCPUs (AMD EPYC).", "Together these used 15 vCPU-minutes."]}}